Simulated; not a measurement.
{"fragment": "AlCl3", "formula": "AlCl3", "covered_by": "Me-amd*, 5 in the cell, or 3.0 a nm²", "abbreviations": {"Me-amd": "N,N'-dimethylacetamidinate, C4H9N2"}, "face": "NiAl(110)", "about": "Part of a network of reactions for the thermal atomic layer deposition of NiAl on itself. The slab was cut from the crystal at rev-vdW-DF2's lattice (a = 2.881 Å), and is 6.2 Å thick, with its lowest 50% of atoms held and Al and Ni outermost. In rev-vdW-DF2 it had the lowest surface energy of 8 endings of 5 low-index faces that aren't polar, each in its smallest cell, at chemical potentials midway between those of the film's equilibria with its two neighbouring solids. In rev-vdW-DF2's tests of this slab with Cl, CO and an adatom, a finer k-mesh than the energies' moved an energy of adsorption by up to 0.02 eV (1.2%), a wider cell (where the site was the same) by 0.01 eV (1.1%), and more held layers by 0.04 eV (2.9%), where the percentages are of those energies' mean size.", "method": "Plane-wave PAW DFT in our DFT code. rev-vdW-DF2 made the structures and vibrations, from starts that learned potentials proposed, and r²SCAN+rVV10, optB88-vdW and RPBE are single points on those structures. optB88-vdW is close kin to rev-vdW-DF2, so their agreement shows little. RPBE has no dispersion, so it binds large fragments too weakly, to the slab and to each other. A star marks what is adsorbed. Energies are electronic, with no zero-point energy unless they say so. PET-MAD ran with D3 dispersion. The slab is Al56Ni56, with its lowest 56 atoms held, in a cell of 1.64 nm² by 25 Å, with a dipole correction. Its k-mesh is 2×2 shifted for structures and 3×3 for energies, which are extrapolated from a Gaussian smearing of 0.2 eV. Each energy had a search for lower electronic states. rev-vdW-DF2's also tested for a magnet, and the other methods have spin only where it found one. In a bond or a structure the slab's atoms are marked (s) and the layer's (l), and z is from the slab's highest atom under the layer alone. Atoms count as bonded within 1.22 times the sum of their covalent radii plus 0.1 Å, and hollows of different stacking aren't told apart. Wavenumbers are with the slab held still, so by the reduced mass the stretch of a bond to one of its atoms is too low, by up to about half where that atom is much the lighter. The layer is held still too, so the stretch of a heavy atom's bond to one of its light atoms can be several times too low. The layer's copies are spectators, and whatever the equation names is added to them. Every structure has that same count, which stay whole on the slab but are arranged anew, and its energy is taken against the layer alone, as its own search arranged it, which needn't be the lowest way. What is added can squeeze the spectators into the rest of a small cell, which can cost more than on a wide face at this coverage. Only a metal atom that is added, bare or in a complex, may bond to spectators, and not if one of its ligands is their like. Any other bond to one counts as another species, and so as another step. Whether such a layer would form, or last at a process's temperature, isn't tested here.", "the_layer_alone_in_rev-vdW-DF2": {"copies_by_their_bonds": {"N to 1 Al (×2)": 3, "N to 1 Al; N to 1 Ni": 2}}, "known_errors": ["Against 9 binding energies of H, O and small molecules on Ru, Rh and Ir, derived from measurements, the mean absolute error was 0.33 eV (29% of the mean size) in rev-vdW-DF2, 0.49 (43%) in r²SCAN+rVV10, 0.33 (29%) in optB88-vdW and 0.29 (25%) in RPBE. In rev-vdW-DF2, all of them were too strong. RPBE's error is mostly that of NH₃ and two alkanes, which it binds too weakly or not at all. In rev-vdW-DF2, 7 differences between them of over 0.2 eV (0.61 on average) were 25% off, and 100% had the right sign. So rev-vdW-DF2 missed our pass mark (0.2 eV and 25%, with differences under 50% off and 85% right in sign). Trends between faces are barely tested. No measured case had a halogen, a precursor or a large ligand, or was on Mo or a compound.", "In all 26 whole reactions that were checked against tabulated enthalpies (of metal halides, carbonyls and RuO₄), all four methods put the way from the gaseous precursor to the film too far uphill, by a mean 1.6 to 1.9 eV a molecule (47% to 57% of the mean size). Their spread doesn't show this error, and how it's shared among the steps is unknown.", "That check is of clean faces. Among spectators only two values were checked, water's binding among O on Ru and CO's barrier to burning among O on Rh (with 0.44 of a layer, against the measured 0.5), and the mean absolute error was 0.18 eV (20% of the mean size) in rev-vdW-DF2, 0.33 (37%) in r²SCAN+rVV10, 0.18 (21%) in optB88-vdW and 0.27 (30%) in RPBE. These are too few for a pass.", "A lower arrangement may exist. A fragment that is no step's reactant has seldom had such a start.", "Of 161 random states and tops on covered faces, a search twice as long from another seed found one lower by over 0.1 eV for 29 (18%), by 1.12 eV at most, and only a higher one for 25. It found one for 1 of the 2 that had none.", "In 14 random cases with no spin in the narrower cells, VASP's r²SCAN+rVV10 gave the saddles' heights over their two ends within 0.008 eV of this program's on average (1.0% of their mean size), and 0.04 eV at worst."], "search": "The learned potential PET-MAD relaxed 56 starts, and then 48 changes to the lowest. The starts brought the free molecule down onto the layer or into a hole in it, or took its poses from the clean face, so a lower form may lie behind a barrier. Some were set aside, as it broke up (1 start). Another learned potential relaxed the lowest again. DFT relaxed 5 of the proposed structures.", "reaction": "AlCl3(g) → AlCl3*", "its_energy_eV": {"covered": {"rev-vdW-DF2": -0.89, "r²SCAN+rVV10": -1.35, "optB88-vdW": -0.91, "RPBE": 1.99, "range": "3.34 eV, 260% of their mean size (0.46 eV without RPBE)", "signs": "differ, but only by RPBE's"}, "clean": {"rev-vdW-DF2": -1.69, "r²SCAN+rVV10": -1.83, "optB88-vdW": -1.73, "RPBE": -0.78}}, "rise_from_the_clean_face_eV": {"rev-vdW-DF2": 0.8, "r²SCAN+rVV10": 0.48, "optB88-vdW": 0.82, "RPBE": 2.77, "range": "2.29 eV, 188% of their mean size (0.34 eV without RPBE)", "signs": "agree"}, "in_rev-vdW-DF2": {"bonded": "Al to 2 Al and 1 Ni; Cl to 1 Al", "bonded_on_the_clean_face": "Al to 2 Al and 1 Ni; Cl to 1 Al (×2)", "bonds_to_the_slab_Å": {"Al1–Ni(s)": [2.38], "Al1–Al(s)": [3.1, 3.14], "Cl2–Al(s)": [2.61]}, "own_bonds_Å": {"Al1–Cl2": 2.33, "Al1–Cl3": 2.2, "Al1–Cl4": 2.2}, "bader_charge_e": -0.38, "bader_charges_e": {"Al1": 2.08, "Cl2": -0.83, "Cl3": -0.82, "Cl4": -0.82}, "work_function_eV": {"the_layer_alone": 2.57, "with_it": 3.27}, "wavenumbers_cm-1": "76 89 96 101 110 116 158 175 224 294 408 417", "to_the_nearest_spectators_Å": ["Cl3–H(l) 2.52", "Cl2–H(l) 2.66", "Cl2–H(l) 2.75"], "structure_Å": "Al1 0.00 0.00 1.92; Cl2 0.38 -2.28 2.23; Cl3 1.70 0.70 3.14; Cl4 -1.62 0.28 3.38; Al(s) 1.94 -0.58 -0.42; Al(s) -0.42 -2.21 -0.26; Ni(s) -0.38 0.27 -0.41; H(l) 4.02 0.43 2.21; H(l) -2.05 -2.85 3.14; H(l) -0.40 -4.78 1.38"}, "notes": ["Some of the clean face's values are from a cell of another width."], "run_times": ["a search for a fragment's layers with the learned potential PET-MAD (232 atoms): 5,653 s on 16 vCPUs (AMD EPYC).", "anneals by molecular dynamics, and relaxations with a learned potential, and not DFT (187 atoms): 115 s on one shared H100.", "relaxations with a learned potential, and not DFT, 2 runs (187 to 191 atoms): 2 to 3 s each on one shared H100.", "rev-vdW-DF2 relaxation of a slab in our DFT code, 9 runs (187 to 191 atoms): 217 to 2,103 s each on 16 vCPUs (AMD EPYC, Intel Xeon).", "rev-vdW-DF2 single point on a slab in our DFT code, with a search for lower electronic states, 5 runs (187 to 191 atoms): 85 to 2,133 s each on 16 vCPUs (AMD EPYC, Intel Xeon).", "a search for a fragment's poses with the learned potential PET-MAD (116 atoms): 1,309 s on 16 vCPUs (Intel Xeon).", "a search for a fragment's poses among spectators with the learned potential PET-MAD (191 atoms): 3,653 s on 16 vCPUs (Intel Xeon).", "r²SCAN+rVV10 single point on a slab in our DFT code, with a search for lower electronic states, 2 runs (187 to 191 atoms): 417 to 815 s each on 16 vCPUs (AMD EPYC, Intel Xeon).", "optB88-vdW single point on a slab in our DFT code, with a search for lower electronic states, 2 runs (187 to 191 atoms): 108 to 147 s each on 16 vCPUs (AMD EPYC, Intel Xeon).", "RPBE single point on a slab in our DFT code, with a search for lower electronic states, 2 runs (187 to 191 atoms): 101 to 181 s each on 16 vCPUs (AMD EPYC, Intel Xeon).", "rev-vdW-DF2 force constants of an adsorbate by finite differences in our DFT code (191 atoms): 2,980 s on 16 vCPUs (Intel Xeon).", "rev-vdW-DF2 relaxation with a molecule's height held in our DFT code, with the learned potential PET-MAD choosing the steps (191 atoms): 499 s on 16 vCPUs (Intel Xeon).", "r²SCAN+rVV10 single point on a slab in our DFT code, with a search for lower electronic states (191 atoms): 683 s on 32 vCPUs (AMD EPYC).", "optB88-vdW single point on a slab in our DFT code, with a search for lower electronic states (191 atoms): 548 s on 32 vCPUs (AMD EPYC).", "RPBE single point on a slab in our DFT code, with a search for lower electronic states (191 atoms): 500 s on 32 vCPUs (AMD EPYC)."]}